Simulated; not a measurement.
{"formula": "ScPaMoO6", "space_group": "P-31c", "property": "magnetic ground state among collinear orders", "method": {"name": "r²SCAN", "program": "dft", "known_error": "On oxides and halides that come out as metals without a U in our tests, it told rightly whether a magnet has a net moment or is an antiferromagnet in 25 of 44, and gave moments to 32 of 38 that have no magnetic order. Its competing phases and elements may have used any of our builds. Put on one zero, their energies agreed within 0.13 meV per atom in nine of ten, but about one magnetic run in fifty ended in another state."}, "notes": ["The moments are spins alone, and a site's is that within a sphere whose radius is about 0.4 of its atom's shortest bond. That holds only a third to three quarters of a 4d or 5d ion's spin.", "The values with spin–orbit coupling rest on a further run, with no atom moved and the spins started along c. All the others leave it out.", "The polarisation is averaged over about 0.1 eV.", "Few compounds of Pa have been made, so a missing competing phase is likelier than usual.", "Without a U, r²SCAN can turn an insulating oxide or halide with moments into a metal.", "r²SCAN can give a metal moments that are too large, or that the real one lacks, and can choose the wrong order."], "caution": "Some of these results are doubtful; see the notes after them.", "structure": {"cell": {"a": 5.418, "c": 9.055}, "sites": [["Sc", "2b", 0, 0, 0], ["Pa", "2c", "1/3", "2/3", 0.25], ["Mo", "2d", "2/3", "1/3", 0.25], ["O", "12i", 0.0239, 0.3456, 0.6293]], "relaxed_in": "r²SCAN", "starting_structure": "a calculated one from the Alexandria database"}, "values": {"magnetic_order": "ferromagnetic", "kind_of_order_is_decided_in_this_method": false, "net_moment_μB_per_formula_unit": 2.0, "magnetisation_T": 0.2, "site_moments_μB": {"Sc": 0.04, "Pa": 0.12, "Mo": 0.97}, "spin_polarisation_at_fermi_level_percent": 100, "whole_band_gap_of_the_insulating_spin_eV": 2.95, "with_spin_orbit": {"sizes_of_spin_moments_μB": {"Mo": 0.97}, "net_spin_moment_μB_per_formula_unit": 1.99}, "without_it_on_the_same_k_points": {"sizes_of_spin_moments_μB": {"Mo": 0.97}, "net_spin_moment_μB_per_formula_unit": 2.0}, "list_of_orders": [{"order": "parallel spins", "energy_meV_per_magnetic_atom": 0}, {"order": "spins opposed in none of the Mo–Mo pairs at 5.42 Å and half at 5.50 Å", "energy_meV_per_magnetic_atom": 1.6}, {"order": "spins opposed in none of the Mo–Mo pairs at 5.42 Å and all at 5.50 Å", "energy_meV_per_magnetic_atom": 3.2}, {"order": "spins opposed in 2/3 of the Mo–Mo pairs at 5.42 Å and 1/3 at 5.50 Å", "energy_meV_per_magnetic_atom": 5.8}]}, "ground_state": {"method": "r²SCAN", "program": "dft", "energy_above_hull_meV_per_atom": 213}, "notes_on_the_results": {"notes": ["By their coarse meshes of k-points, the list's energies can be several meV off.", "The magnetic order is undecided, since the lowest states are too close to rank with confidence. One of them has opposed spins and no net moment, and the values are for another.", "This is the lowest state found from seven collinear starts. The list's distances and energies, per Mo, are from rougher runs with fewer k-points, on the structure relaxed from parallel spins. With the full k-points, and relaxed only where that promised a gain, the best other state lies 1.7 meV per Mo higher. The gap depends on the order: in r²SCAN and on the same k-points, another state, with opposed spins and no net moment, has a gap of 0.22 eV. The list leaves out further states, from +7.6 up.", "The Mo ions lie on a symmetry axis and, by a rough count from the net moment, may have their d level partly filled, and no run started from a Jahn–Teller distortion that alternates from ion to ion. So r²SCAN could have missed a gap that needs such a distortion, or an order of the orbitals or charges.", "It is a half-metal, with its gap in the minority spin."]}}